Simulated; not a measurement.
{"formula": "C6H20N4Si", "space_group": "P-1", "property": "effective masses", "method": {"name": "r²SCAN+rVV10 without spin–orbit coupling or phonons, as the bare bands' conductivity masses, averaged over each edge's carriers at 300 K", "program": "The DFT code and BoltzTraP2 26.3.1"}, "notes": ["A carrier's mass is the harmonic mean over directions.", "The distance to the next band is the least at one k-point, among the states within 0.1 eV of the edge.", "Coordinates of k are in the reciprocal axes of the conventional cell.", "The remaining notes are on the crystal's structure and ground state.", "In a crystal of molecules, the gap in r²SCAN+rVV10 was typically 35 to 45% narrower than by G₀W₀ in our tests."], "caution": "Some of these results are doubtful; see the notes after them.", "values": {"electron_mass_mₑ": 0.8, "electron_masses_by_direction_mₑ": {"at 24° from the normal to the ac plane": 0.63, "at 9° from [101]": 0.84, "at 13° from [1−1−1]": 1.0}, "electron_density_of_states_mass_mₑ": 0.79, "effective_density_of_conduction_states_at_300_K_per_cm3": 1.8e+19, "conduction_bottom_at": "Γ", "distance_to_the_next_conduction_band_eV": 1.0, "hole_mass_mₑ": 3.3, "hole_masses_by_direction_mₑ": {"at 4° from b": 1.7, "at 17° from [101]": 3.4, "at 21° from [10−1]": 32}, "hole_density_of_states_mass_mₑ": 5.3, "effective_density_of_valence_states_at_300_K_per_cm3": 3e+20, "valence_top_at": "zone-boundary point k = (0.5, 0, 0)", "distance_to_the_next_valence_band_eV": 0.15}, "structure": {"cell": {"a": 8.133, "b": 8.433, "c": 8.528, "alpha": 116.74, "beta": 98.01, "gamma": 89.83}, "sites": [["N", "2i", 0.1118, 0.2788, 0.1651], ["N", "2i", 0.1953, 0.7367, 0.0731], ["N", "2i", 0.2247, 0.9164, 0.2067], ["N", "2i", 0.2336, 0.4021, 0.1705], ["H", "2i", 0.0071, 0.9179, 0.3107], ["H", "2i", 0.0756, 0.4059, 0.586], ["H", "2i", 0.0726, 0.3683, 0.7735], ["H", "2i", 0.1587, 0.1724, 0.179], ["H", "2i", 0.1412, 0.8126, 0.6559], ["H", "2i", 0.1636, 0.0855, 0.4562], ["H", "2i", 0.1668, 0.9805, 0.8778], ["H", "2i", 0.1843, 0.8611, 0.4186], ["H", "2i", 0.2063, 0.6442, 0.12], ["H", "2i", 0.2632, 0.4274, 0.7292], ["H", "2i", 0.2461, 0.56, 0.4444], ["H", "2i", 0.2738, 0.2458, 0.9089], ["H", "2i", 0.3272, 0.8356, 0.8018], ["H", "2i", 0.3956, 0.3968, 0.3854], ["H", "2i", 0.4081, 0.2084, 0.0707], ["H", "2i", 0.4251, 0.0982, 0.3667], ["H", "2i", 0.4392, 0.4054, 0.0484], ["H", "2i", 0.4208, 0.5896, 0.3534], ["H", "2i", 0.4611, 0.8737, 0.3198], ["H", "2i", 0.4617, 0.9435, 0.1516], ["Si", "2i", 0.0977, 0.6899, 0.8626], ["C", "2i", 0.1306, 0.4506, 0.7248], ["C", "2i", 0.1405, 0.9464, 0.3562], ["C", "2i", 0.1924, 0.8435, 0.7926], ["C", "2i", 0.3291, 0.492, 0.3483], ["C", "2i", 0.3444, 0.3106, 0.0425], ["C", "2i", 0.4028, 0.9598, 0.2644]], "relaxed_in": "r²SCAN+rVV10", "starting_structure": "a measured one from the Crystallography Open Database"}, "ground_state": {"method": "r²SCAN+rVV10", "program": "dft", "energy_above_hull_meV_per_atom": 201, "magnetic_order": "none"}, "notes_on_the_results": {"notes": ["The remaining notes are on the crystal's structure and ground state.", "Its volume ends 6% smaller than in the measured structure from which it began. The calculation leaves out thermal and zero-point expansion."], "on_the_method": {"known_error": "We have no test on crystals of molecules or on bands as narrow as its holes', whose masses depend strongly on the functional, and whose real carriers often hop as small polarons."}}, "run_times": {"this_property": ["r²SCAN+rVV10 single point with band energies, 6 runs (62 atoms, 3×3×3 k-mesh): from 6 s (bands at 1 k-point) to 29 s (bands at 320 k-points) on 16 vCPUs (AMD EPYC), summing to 2.0 min.", "BoltzTraP2, band interpolation and Boltzmann transport (62 atoms, 4 bands, 560 irreducible k-points): 4 s on 4 vCPUs (AMD EPYC).", "Together these used 33 vCPU-minutes."]}}